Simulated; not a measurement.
{"formula": "Fe4Rh4Pt5", "space_group": "I4/m", "property": "magnetic ground state among collinear orders", "method": {"name": "r²SCAN", "program": "dft", "known_error": "On metals of V to Ni other than oxides and halides in our tests, it told rightly whether a magnet has a net moment or is an antiferromagnet in 82 of 96, made strong magnets' net moments 14% too large on average, and gave moments to 13 of 22 that have no magnetic order. Its competing phases and elements may have used any of our builds. Put on one zero, their energies agreed within 0.13 meV per atom in nine of ten, but about one magnetic run in fifty ended in another state."}, "notes": ["The moments are spins alone, and a site's is that within a sphere whose radius is about 0.4 of its atom's shortest bond.", "A label such as Pt1 counts that element's sites, in the structure's order.", "The values with spin–orbit coupling rest on a further run, with no atom moved and the spins started along c. All the others leave it out.", "Moments that are too large can reverse the polarisation's sign, as they do in iron.", "r²SCAN puts the magnetic metals Cr, Fe and Co too low in energy beside many of their compounds, so one that has been made can seem unstable, most of all where that element is among its competing phases.", "In our tests r²SCAN made most magnetic metals' net moments too large, a few by over half. A weak moment can be several times too large, and even a large one may not be real.", "The magnetic orders were compared without spin–orbit coupling, which is strong on Rh, and can change which is lowest."], "caution": "Some of these results are doubtful; see the notes after them.", "structure": {"cell": {"a": 9.74, "c": 3.874}, "sites": [["Fe", "8h", 0.1435, 0.2342, 0], ["Rh", "8h", 0.0842, 0.614, 0], ["Pt", "2a", 0, 0, 0], ["Pt", "8h", 0.306, 0.4472, 0]], "relaxed_in": "r²SCAN", "starting_structure": "a calculated one from the Alexandria database"}, "values": {"magnetic_order": "ferromagnetic", "kind_of_order_is_decided_in_this_method": false, "net_moment_μB_per_formula_unit": 18.27, "magnetisation_T": 1.16, "site_moments_μB": {"Fe": 3.42, "Rh": 0.78, "Pt1": 0.35, "Pt2": 0.41}, "spin_polarisation_at_fermi_level_percent": -13, "with_spin_orbit": {"sizes_of_spin_moments_μB": {"Fe": 3.41, "Rh": 0.78, "Pt": 0.38}, "net_spin_moment_μB_per_formula_unit": 18.17}, "without_it_on_the_same_k_points": {"sizes_of_spin_moments_μB": {"Fe": 3.43, "Rh": 0.8, "Pt": 0.4}, "net_spin_moment_μB_per_formula_unit": 18.38}, "list_of_orders": [{"order": "parallel spins", "energy_meV_per_magnetic_atom": 0}, {"order": "spins opposed in none of the Fe–Fe pairs at 2.85 Å, half at 3.78 Å and half at 4.59 Å", "energy_meV_per_magnetic_atom": 4.3}, {"order": "spins opposed in half of the Fe–Fe pairs at 2.85 Å, half at 3.78 Å and none at 4.59 Å", "energy_meV_per_magnetic_atom": 16.8}, {"order": "spins opposed in half of the Fe–Fe pairs at 2.85 Å, none at 3.78 Å and half at 4.59 Å", "energy_meV_per_magnetic_atom": 23}, {"order": "spins opposed in all of the Fe–Fe pairs at 2.85 Å, all at 3.78 Å and none at 4.59 Å", "energy_meV_per_magnetic_atom": 25}]}, "ground_state": {"method": "r²SCAN", "program": "dft", "energy_above_hull_meV_per_atom": 51}, "notes_on_the_results": {"notes": ["By their coarse meshes of k-points, the list's energies can be several meV off.", "The polarisation is averaged over about 0.1 eV, and is negative since it favours the minority spin.", "The magnetic order is undecided, since the lowest states are too close to rank with confidence. One of them has opposed spins and no net moment, and the values are for another.", "This is the lowest state found from 14 collinear starts. The list's distances and energies, per Fe, are from rougher runs with fewer k-points, on the structure relaxed from parallel spins. With the two compared states relaxed and with the full k-points, the best other state lies 0.5 meV per Fe higher. The list leaves out further states, from +33 up."]}}